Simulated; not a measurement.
{"series": "Wet etching by H₂O₂, keeping its O–O bond, with 3 further water molecules: Ge(OH)₃ bound to a bridge or a halogen", "what_changes": "the group that leaves", "about": "These values are gathered from the members' own records, and the series may have further members that aren't given here. A pair of members is compared in the methods that have both. The methods disagree on it if two put it in opposite orders, each by more than any stated margin, and it's otherwise too close to tell if one is within that margin. Signs are counted likewise. A percentage is null where the mean size is within the margin. Agreement between methods doesn't show that they're right.", "quantities": [{"quantity": "the free-energy barrier at 25 °C, in kJ/mol, as the largest rise from the separate reactants, their complex or an intermediate", "methods_and_checks": ["Each cluster is a free molecule, whose name gives the bond that breaks after a dash, or as atoms 1 and 2 of its SMILES, and one step's rate isn't a film's etch rate. The functionals' values are def2-TZVPD single points by PySCF 2.15.1, in SMD water unless another continuum is named, on B3LYP-D4's structures, which a learned potential proposed, and with B3LYP-D4's vibrations. Any CCSD(T) is Psi4 1.11's DLPNO, with MP2's correction to the basis limit and ωB97M-V's solvation. The separate reactants are the cluster alone, and the etchant with its waters, each at 1 mol/L but for water, which is pure. Every method's barrier is along the path whose top is the lowest found by ωB97M-V, though it may start from a minimum beside that path, and every method's highest free energy is on that same path, which needn't be the lowest by the other methods. These calculations missed their check against measurements. ωB97M-V's barriers are 13 kJ/mol (17%) off on average for molecules in water, and order 49 of 53 clearly different pairs rightly, but its differences are about as far off as the measured ones are large. Against films' etch rates it's 27 kJ/mol (30%) off for Si, Ge and their compounds, and 44 (54%) too low for metals' oxides. It orders only 24 of 35 clear pairs of films rightly, and wrongly makes nitride faster than silica in dilute HF, and Ge slower than Si in H₂O₂."], "members": [{"member": "Ge(OH)₃–OH", "note": "Associative.", "ωB97M-V": 55.5, "PBE0-D3(BJ)": 50.3, "r²SCAN-D4": 38.8, "LC-ωPBE-D3(BJ)": 58.9, "ωB97M-V in C-PCM": 51.8}, {"member": "Ge(OH)₃–OGe(OH)₃", "note": "Associative.", "ωB97M-V": 47.1, "PBE0-D3(BJ)": 47.7, "r²SCAN-D4": 34.8, "LC-ωPBE-D3(BJ)": 53.9, "ωB97M-V in C-PCM": 47.7}, {"member": "Ge(OH)₃–OSi(OH)₃", "note": "Associative.", "ωB97M-V": 50.9, "PBE0-D3(BJ)": 53.6, "r²SCAN-D4": 42.0, "LC-ωPBE-D3(BJ)": 59.4, "ωB97M-V in C-PCM": 51.6}, {"member": "Ge(OH)₃–OGeH₃", "note": "Associative. Its record lists a doubt.", "ωB97M-V": 55.4, "PBE0-D3(BJ)": 53.5, "r²SCAN-D4": 41.5, "LC-ωPBE-D3(BJ)": 58.9, "ωB97M-V in C-PCM": 52.4}, {"member": "Ge(OH)₃–NHGeH₃", "note": "Associative.", "ωB97M-V": 53.3, "PBE0-D3(BJ)": 50.5, "r²SCAN-D4": 40.3, "LC-ωPBE-D3(BJ)": 52.6, "ωB97M-V in C-PCM": 64.8}, {"member": "Ge(OH)₃–SGeH₃", "note": "Associative.", "ωB97M-V": 105.2, "PBE0-D3(BJ)": 97.5, "r²SCAN-D4": 82.0, "LC-ωPBE-D3(BJ)": 104.8, "ωB97M-V in C-PCM": 97.5}, {"member": "Ge(OH)₃–F", "note": "Associative.", "ωB97M-V": 51.6, "PBE0-D3(BJ)": 50.3, "r²SCAN-D4": 41.2, "LC-ωPBE-D3(BJ)": 55.1, "ωB97M-V in C-PCM": 48.3}, {"member": "Ge(OH)₃–Cl", "note": "Associative.", "ωB97M-V": 51.4, "PBE0-D3(BJ)": 44.7, "r²SCAN-D4": 34.1, "LC-ωPBE-D3(BJ)": 56.4, "ωB97M-V in C-PCM": 46.6}], "agreement": {"margin": 4.0, "all methods": {"on_each_member's_sign": {"agree": 8, "disagree": 0}, "on_each_pair's_order": {"agree": 8, "disagree": 3, "too_close_to_tell": 17}}, "PBE0-D3(BJ) against ωB97M-V": {"on_each_member's_sign": {"agree": 8, "disagree": 0}, "on_each_pair's_order": {"agree": 9, "disagree": 0, "too_close_to_tell": 19}, "mean_difference": -2.79, "mean_absolute_difference_as_percent_of_the_mean_size": 6.1, "mean_absolute_difference_in_changes_between_members_as_percent_of_their_mean_size": 27.5}, "r²SCAN-D4 against ωB97M-V": {"on_each_member's_sign": {"agree": 8, "disagree": 0}, "on_each_pair's_order": {"agree": 11, "disagree": 0, "too_close_to_tell": 17}, "mean_difference": -14.5, "mean_absolute_difference_as_percent_of_the_mean_size": 24.6, "mean_absolute_difference_in_changes_between_members_as_percent_of_their_mean_size": 33.5}, "LC-ωPBE-D3(BJ) against ωB97M-V": {"on_each_member's_sign": {"agree": 8, "disagree": 0}, "on_each_pair's_order": {"agree": 9, "disagree": 0, "too_close_to_tell": 19}, "mean_difference": 3.7, "mean_absolute_difference_as_percent_of_the_mean_size": 6.8, "mean_absolute_difference_in_changes_between_members_as_percent_of_their_mean_size": 23.7}, "ωB97M-V in C-PCM against ωB97M-V": {"on_each_member's_sign": {"agree": 8, "disagree": 0}, "on_each_pair's_order": {"agree": 11, "disagree": 0, "too_close_to_tell": 17}, "mean_difference": -1.21, "mean_absolute_difference_as_percent_of_the_mean_size": 7.5, "mean_absolute_difference_in_changes_between_members_as_percent_of_their_mean_size": 39.5}}}, {"quantity": "the path's highest free energy above the separate reactants at 25 °C, in kJ/mol", "methods_and_checks": ["Each cluster is a free molecule, whose name gives the bond that breaks after a dash, or as atoms 1 and 2 of its SMILES, and one step's rate isn't a film's etch rate. The functionals' values are def2-TZVPD single points by PySCF 2.15.1, in SMD water unless another continuum is named, on B3LYP-D4's structures, which a learned potential proposed, and with B3LYP-D4's vibrations. Any CCSD(T) is Psi4 1.11's DLPNO, with MP2's correction to the basis limit and ωB97M-V's solvation. The separate reactants are the cluster alone, and the etchant with its waters, each at 1 mol/L but for water, which is pure. Every method's barrier is along the path whose top is the lowest found by ωB97M-V, though it may start from a minimum beside that path, and every method's highest free energy is on that same path, which needn't be the lowest by the other methods. These calculations missed their check against measurements. ωB97M-V's barriers are 13 kJ/mol (17%) off on average for molecules in water, and order 49 of 53 clearly different pairs rightly, but its differences are about as far off as the measured ones are large. Against films' etch rates it's 27 kJ/mol (30%) off for Si, Ge and their compounds, and 44 (54%) too low for metals' oxides. It orders only 24 of 35 clear pairs of films rightly, and wrongly makes nitride faster than silica in dilute HF, and Ge slower than Si in H₂O₂."], "members": [{"member": "Ge(OH)₃–OH", "ωB97M-V": 55.5, "PBE0-D3(BJ)": 50.3, "r²SCAN-D4": 38.8, "LC-ωPBE-D3(BJ)": 58.9, "ωB97M-V in C-PCM": 51.8}, {"member": "Ge(OH)₃–OGe(OH)₃", "ωB97M-V": 47.1, "PBE0-D3(BJ)": 47.7, "r²SCAN-D4": 34.8, "LC-ωPBE-D3(BJ)": 53.9, "ωB97M-V in C-PCM": 47.7}, {"member": "Ge(OH)₃–OSi(OH)₃", "ωB97M-V": 50.9, "PBE0-D3(BJ)": 53.6, "r²SCAN-D4": 42.0, "LC-ωPBE-D3(BJ)": 59.4, "ωB97M-V in C-PCM": 51.6}, {"member": "Ge(OH)₃–OGeH₃", "ωB97M-V": 55.4, "PBE0-D3(BJ)": 53.5, "r²SCAN-D4": 41.5, "LC-ωPBE-D3(BJ)": 58.9, "ωB97M-V in C-PCM": 52.4}, {"member": "Ge(OH)₃–NHGeH₃", "ωB97M-V": 50.4, "PBE0-D3(BJ)": 47.9, "r²SCAN-D4": 33.1, "LC-ωPBE-D3(BJ)": 52.6, "ωB97M-V in C-PCM": 64.8}, {"member": "Ge(OH)₃–SGeH₃", "ωB97M-V": 105.2, "PBE0-D3(BJ)": 97.5, "r²SCAN-D4": 82.0, "LC-ωPBE-D3(BJ)": 104.8, "ωB97M-V in C-PCM": 97.5}, {"member": "Ge(OH)₃–F", "ωB97M-V": 51.6, "PBE0-D3(BJ)": 50.3, "r²SCAN-D4": 37.9, "LC-ωPBE-D3(BJ)": 55.1, "ωB97M-V in C-PCM": 48.3}, {"member": "Ge(OH)₃–Cl", "ωB97M-V": 51.4, "PBE0-D3(BJ)": 44.7, "r²SCAN-D4": 34.1, "LC-ωPBE-D3(BJ)": 56.4, "ωB97M-V in C-PCM": 46.6}], "agreement": {"margin": 4.0, "all methods": {"on_each_member's_sign": {"agree": 8, "disagree": 0}, "on_each_pair's_order": {"agree": 8, "disagree": 4, "too_close_to_tell": 16}}, "PBE0-D3(BJ) against ωB97M-V": {"on_each_member's_sign": {"agree": 8, "disagree": 0}, "on_each_pair's_order": {"agree": 10, "disagree": 0, "too_close_to_tell": 18}, "mean_difference": -2.75, "mean_absolute_difference_as_percent_of_the_mean_size": 6.1, "mean_absolute_difference_in_changes_between_members_as_percent_of_their_mean_size": 27.3}, "r²SCAN-D4 against ωB97M-V": {"on_each_member's_sign": {"agree": 8, "disagree": 0}, "on_each_pair's_order": {"agree": 11, "disagree": 0, "too_close_to_tell": 17}, "mean_difference": -15.4, "mean_absolute_difference_as_percent_of_the_mean_size": 26.4, "mean_absolute_difference_in_changes_between_members_as_percent_of_their_mean_size": 31.1}, "LC-ωPBE-D3(BJ) against ωB97M-V": {"on_each_member's_sign": {"agree": 8, "disagree": 0}, "on_each_pair's_order": {"agree": 11, "disagree": 0, "too_close_to_tell": 17}, "mean_difference": 4.06, "mean_absolute_difference_as_percent_of_the_mean_size": 7.1, "mean_absolute_difference_in_changes_between_members_as_percent_of_their_mean_size": 20.2}, "ωB97M-V in C-PCM against ωB97M-V": {"on_each_member's_sign": {"agree": 8, "disagree": 0}, "on_each_pair's_order": {"agree": 10, "disagree": 2, "too_close_to_tell": 16}, "mean_difference": -0.85, "mean_absolute_difference_as_percent_of_the_mean_size": 8.2, "mean_absolute_difference_in_changes_between_members_as_percent_of_their_mean_size": 43.8}}}, {"quantity": "the free energy of the whole reaction with the neutral reagent, between separate molecules with no explicit water at 25 °C, in kJ/mol", "methods_and_checks": ["Each cluster is a free molecule, whose name gives the bond that breaks after a dash, or as atoms 1 and 2 of its SMILES, and one step's rate isn't a film's etch rate. The functionals' values are def2-TZVPD single points by PySCF 2.15.1, in SMD water unless another continuum is named, on B3LYP-D4's structures, which a learned potential proposed, and with B3LYP-D4's vibrations. Any CCSD(T) is Psi4 1.11's DLPNO, with MP2's correction to the basis limit and ωB97M-V's solvation. The separate reactants are the cluster alone, and the etchant with its waters, each at 1 mol/L but for water, which is pure.", "Against eight measured equilibria, ωB97M-V's net reactions are 28 kJ/mol (109%) too favourable for the four in which HF replaces a borate's OH, and 6 (47%) off on average for the rest.", {"for": ["Ge(OH)₃–F"], "about": "Against the NBS tables (Wagman et al., J. Phys. Chem. Ref. Data 11, Suppl. 2, 1982), ωB97M-V in SMD hydrates a lone HF 14 kJ/mol (43%) too weakly, and a water 4 kJ/mol (16%) too strongly, which by itself makes the side with HF too high."}], "members": [{"member": "Ge(OH)₃–OH", "ωB97M-V": 21.4, "PBE0-D3(BJ)": 22.2, "r²SCAN-D4": 18.5, "LC-ωPBE-D3(BJ)": 23.5, "CCSD(T)": 19.6, "ωB97M-V in C-PCM": 20.4}, {"member": "Ge(OH)₃–OGe(OH)₃", "ωB97M-V": 13.9, "PBE0-D3(BJ)": 15.0, "r²SCAN-D4": 10.6, "LC-ωPBE-D3(BJ)": 16.6, "CCSD(T)": 13.1, "ωB97M-V in C-PCM": 16.8}, {"member": "Ge(OH)₃–OSi(OH)₃", "ωB97M-V": 16.7, "PBE0-D3(BJ)": 17.9, "r²SCAN-D4": 13.1, "LC-ωPBE-D3(BJ)": 20.2, "CCSD(T)": 15.3, "ωB97M-V in C-PCM": 20.3}, {"member": "Ge(OH)₃–OGeH₃", "ωB97M-V": 20.0, "PBE0-D3(BJ)": 20.2, "r²SCAN-D4": 16.0, "LC-ωPBE-D3(BJ)": 23.1, "CCSD(T)": 20.0, "ωB97M-V in C-PCM": 20.9}, {"member": "Ge(OH)₃–NHGeH₃", "ωB97M-V": 6.8, "PBE0-D3(BJ)": 8.3, "r²SCAN-D4": -0.6, "LC-ωPBE-D3(BJ)": 12.7, "CCSD(T)": 6.8, "ωB97M-V in C-PCM": 3.4}, {"member": "Ge(OH)₃–SGeH₃", "ωB97M-V": 23.3, "PBE0-D3(BJ)": 31.0, "r²SCAN-D4": 21.0, "LC-ωPBE-D3(BJ)": 27.5, "CCSD(T)": 23.1, "ωB97M-V in C-PCM": 18.7}, {"member": "Ge(OH)₃–F", "ωB97M-V": 43.3, "PBE0-D3(BJ)": 42.7, "r²SCAN-D4": 42.0, "LC-ωPBE-D3(BJ)": 45.2, "CCSD(T)": 38.1, "ωB97M-V in C-PCM": 39.5}, {"member": "Ge(OH)₃–Cl", "ωB97M-V": 47.7, "PBE0-D3(BJ)": 53.5, "r²SCAN-D4": 45.9, "LC-ωPBE-D3(BJ)": 48.4, "CCSD(T)": 44.6, "ωB97M-V in C-PCM": 42.3}], "agreement": {"margin": 4.0, "all methods": {"on_each_member's_sign": {"agree": 7, "disagree": 0, "too_close_to_tell": 1}, "on_each_pair's_order": {"agree": 17, "disagree": 0, "too_close_to_tell": 11}}, "PBE0-D3(BJ) against ωB97M-V": {"on_each_member's_sign": {"agree": 8, "disagree": 0}, "on_each_pair's_order": {"agree": 23, "disagree": 0, "too_close_to_tell": 5}, "mean_difference": 2.21, "mean_absolute_difference_as_percent_of_the_mean_size": 9.8, "mean_absolute_difference_in_changes_between_members_as_percent_of_their_mean_size": 19.4}, "r²SCAN-D4 against ωB97M-V": {"on_each_member's_sign": {"agree": 7, "disagree": 0, "too_close_to_tell": 1}, "on_each_pair's_order": {"agree": 22, "disagree": 0, "too_close_to_tell": 6}, "mean_difference": -3.33, "mean_absolute_difference_as_percent_of_the_mean_size": 13.8, "mean_absolute_difference_in_changes_between_members_as_percent_of_their_mean_size": 12.8}, "LC-ωPBE-D3(BJ) against ωB97M-V": {"on_each_member's_sign": {"agree": 8, "disagree": 0}, "on_each_pair's_order": {"agree": 20, "disagree": 0, "too_close_to_tell": 8}, "mean_difference": 3.01, "mean_absolute_difference_as_percent_of_the_mean_size": 12.5, "mean_absolute_difference_in_changes_between_members_as_percent_of_their_mean_size": 11.6}, "CCSD(T) against ωB97M-V": {"on_each_member's_sign": {"agree": 8, "disagree": 0}, "on_each_pair's_order": {"agree": 23, "disagree": 0, "too_close_to_tell": 5}, "mean_difference": -1.56, "mean_absolute_difference_as_percent_of_the_mean_size": 6.5, "mean_absolute_difference_in_changes_between_members_as_percent_of_their_mean_size": 12.6}, "ωB97M-V in C-PCM against ωB97M-V": {"on_each_member's_sign": {"agree": 7, "disagree": 0, "too_close_to_tell": 1}, "on_each_pair's_order": {"agree": 18, "disagree": 0, "too_close_to_tell": 10}, "mean_difference": -1.35, "mean_absolute_difference_as_percent_of_the_mean_size": 13.3, "mean_absolute_difference_in_changes_between_members_as_percent_of_their_mean_size": 25.7}}}]}